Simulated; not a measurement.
{"material": "amorphous Hf₀.₇Sr₀.₃O₁.₇ on SiGe", "family": "amorphous insulators on silicon, germanium and other cubic channels", "design": {"channel": "SiGe", "host": "Hf", "guest": "Sr", "share": 0.3, "nitrogen": 0}, "what": "one periodic stack of amorphous Hf₀.₇Sr₀.₃O₁.₇ and SiGe(001), with two interfaces", "formula": "Hf30Sr13Ge44O89Si44", "method": "A stack is periodic, with two abrupt interfaces on SiGe(001), and has no native oxide, interlayer, hydrogen or fixed charge. The insulator has just enough extra anions to take the electrons of the faces' cut bonds. The channel is an unstrained, ordered cell of eight atoms, and not a random alloy. The insulator was melted and quenched between the faces by the learned potential PET-MAD, with every mass set to 25 u, under restraints that keep the channel whole, its back bonds free of anions, the anions apart and the film unpolarised. Then r²SCAN relaxed it for up to about eight steps at one k-point, with the channel's inner planes held, and lined up the two sides by the potentials at their atoms. The insulator's edges are medians over 6 cells of the glass alone, which PET-MAD quenched and r²SCAN relaxed. They are from PBE0 with 1/ε∞ of exact exchange, in one snapshot of PET-MAD's zero-point and 300 K vibrations. The channel's edges are HSE06's at r²SCAN's lattice, with the valence edge raised as spin–orbit coupling raises r²SCAN's. The code is our DFT code, but for the channel's lattice and spin–orbit shift and the glass's ε∞, which are VASP's.", "check_against_measurements": {"summary": "This method failed its check, against internal photoemission from one group on 12 channels and photoemission from seven groups on silicon. Between channels, a change in the insulator's conduction edge over the channel's valence edge was 0.68 eV off (root mean square), where 0.5 was allowed and predicting no change gives 0.70. A change of insulator was 0.69 eV off for electrons, against 0.64, and 0.87 for holes, against 0.92. Without silica, both were about twice as far off as predicting no change. Against internal photoemission, the conduction edges of insulators other than silica lay 0.5 eV too low on silicon, on average, and 0.5 eV too high on germanium. Barriers for holes were 0.7 eV too high on average, and Al₂O₃'s and HfO₂'s on silicon 0.9 to 2.3 eV too high. Nine of the alloy channels weren't compared, SiGe among them. The channel's gap, which the barrier for electrons subtracts, is unchecked, as are the density, the permittivity and the bonds.", "properties": {}}, "caveats": ["The potential feels no long-range field, and it sets where the ions near the interface end up, and so the interface's dipole. Melting eight pairs again in r²SCAN moved their mean barriers by up to 0.7 eV, and the standard errors leave that out.", "A stack has a gap if r²SCAN gives it over 0.3 eV at its one k-point. The others are averaged in, and the mean is unsound if they are the majority.", "By our own rule, a cell is partly crystallised if its cations' strongest Bragg peak is over half a perfect crystal's. Glassy ones have 0.15 to 0.4 of it, and some lie between.", "The hybrid's gaps of these glasses can miss those of real films by about 2 eV either way. Silica's is 9.9 eV against a measured 8.9 (Afanas'ev and Stesmans, 2000)."], "this_stack": {"electron_barrier_ev": 2.049, "hole_barrier_ev": 3.138, "r2scan_gap_at_one_k_point_ev": 0.805}, "mean_of_all_stacks": {"electron_barrier_ev": 2.19, "hole_barrier_ev": 2.999, "percent_with_a_gap": 90.0}, "partly_crystallised": false, "strongest_bragg_peak_of_the_cations": 0.203, "mean_atom_of_the_channel_faces": {"bonds_to_insulator_anions": 2.0, "bonds_to_insulator_cations": 0.0, "bonds_along_the_face": 0.0, "share_with_under_four_bonds": 0.062}, "largest_force_left_ev_angstrom": 0.192, "quench_ps": 13.8, "structure_from_learned_potential": {"lattice_angstrom": [[11.106, 0.0, 0.0], [0.0, 11.106, 0.0], [0.0, 0.0, 31.934]], "sites_fractional": [["Si", 0.0167, 0.9655, 0.4338], ["Ge", 0.261, 0.292, 0.4404], ["Si", 0.0254, 0.5185, 0.4376], ["Ge", 0.2421, 0.7183, 0.4281], ["Si", 0.5083, 0.0195, 0.4411], ["Ge", 0.7319, 0.2277, 0.4381], ["Si", 0.4965, 0.4764, 0.4382], ["Ge", 0.7818, 0.7756, 0.4372], ["Si", 0.1218, 0.3824, 0.3909], ["Ge", 0.3745, 0.1326, 0.397], ["Si", 0.1284, 0.8601, 0.3855], ["Ge", 0.3963, 0.6124, 0.3902], ["Si", 0.6207, 0.3655, 0.3923], ["Ge", 0.8902, 0.1176, 0.3971], ["Si", 0.6218, 0.8826, 0.3963], ["Ge", 0.8834, 0.6231, 0.3935], ["Si", 0.0034, 0.2483, 0.35], ["Ge", 0.2511, 0.0044, 0.3495], ["Si", 0.9984, 0.7437, 0.3458], ["Ge", 0.2505, 0.5023, 0.3473], ["Si", 0.4989, 0.2463, 0.3485], ["Ge", 0.7507, 0.003, 0.3506], ["Si", 0.5089, 0.753, 0.3496], ["Ge", 0.7463, 0.499, 0.3504], ["Si", 0.1223, 0.125, 0.3043], ["Ge", 0.3778, 0.375, 0.3043], ["Si", 0.1223, 0.625, 0.3043], ["Ge", 0.3778, 0.875, 0.3043], ["Si", 0.6223, 0.125, 0.3043], ["Ge", 0.8778, 0.375, 0.3043], ["Si", 0.6223, 0.625, 0.3043], ["Ge", 0.8778, 0.875, 0.3043], ["Si", 0.0027, 0.0, 0.2608], ["Ge", 0.2472, 0.25, 0.2608], ["Si", 0.0027, 0.5, 0.2608], ["Ge", 0.2472, 0.75, 0.2608], ["Si", 0.5027, 0.0, 0.2608], ["Ge", 0.7472, 0.25, 0.2608], ["Si", 0.5027, 0.5, 0.2608], ["Ge", 0.7472, 0.75, 0.2608], ["Si", 0.1223, 0.375, 0.2174], ["Ge", 0.3778, 0.125, 0.2174], ["Si", 0.1223, 0.875, 0.2174], ["Ge", 0.3778, 0.625, 0.2174], ["Si", 0.6223, 0.375, 0.2174], ["Ge", 0.8778, 0.125, 0.2174], ["Si", 0.6223, 0.875, 0.2174], ["Ge", 0.8778, 0.625, 0.2174], ["Si", 0.0027, 0.25, 0.1739], ["Ge", 0.2472, 0.0, 0.1739], ["Si", 0.0027, 0.75, 0.1739], ["Ge", 0.2472, 0.5, 0.1739], ["Si", 0.5027, 0.25, 0.1739], ["Ge", 0.7472, 0.0, 0.1739], ["Si", 0.5027, 0.75, 0.1739], ["Ge", 0.7472, 0.5, 0.1739], ["Si", 0.1223, 0.125, 0.1304], ["Ge", 0.3778, 0.375, 0.1304], ["Si", 0.1223, 0.625, 0.1304], ["Ge", 0.3778, 0.875, 0.1304], ["Si", 0.6223, 0.125, 0.1304], ["Ge", 0.8778, 0.375, 0.1304], ["Si", 0.6223, 0.625, 0.1304], ["Ge", 0.8778, 0.875, 0.1304], ["Si", 0.997, 0.0044, 0.0878], ["Ge", 0.2416, 0.2562, 0.084], ["Si", 0.0008, 0.5006, 0.0889], ["Ge", 0.2418, 0.7559, 0.0866], ["Si", 0.4983, 0.0054, 0.0868], ["Ge", 0.7447, 0.2503, 0.0852], ["Si", 0.498, 0.5045, 0.0858], ["Ge", 0.7435, 0.7503, 0.0854], ["Si", 0.1041, 0.3811, 0.0408], ["Ge", 0.3836, 0.1388, 0.0412], ["Si", 0.1069, 0.8781, 0.0435], ["Ge", 0.3812, 0.6409, 0.043], ["Si", 0.6141, 0.3792, 0.0418], ["Ge", 0.9053, 0.1494, 0.0415], ["Si", 0.6109, 0.8751, 0.0426], ["Ge", 0.88, 0.6214, 0.0455], ["Si", 0.9761, 0.3395, 0.9802], ["Ge", 0.2535, 0.9977, 0.0053], ["Si", 0.001, 0.7343, 0.9994], ["Ge", 0.2202, 0.5403, 0.0064], ["Si", 0.534, 0.2317, 0.9948], ["Ge", 0.7376, 0.0318, 0.0172], ["Si", 0.4633, 0.7886, 0.9948], ["Ge", 0.756, 0.4941, 0.0012], ["Hf", 0.0532, 0.5082, 0.6339], ["Sr", 0.6597, 0.1379, 0.535], ["Hf", 0.7763, 0.7153, 0.9185], ["O", 0.9866, 0.9045, 0.7996], ["O", 0.096, 0.8541, 0.5384], ["O", 0.3836, 0.5368, 0.555], ["O", 0.2675, 0.0879, 0.537], ["O", 0.6913, 0.9955, 0.7227], ["O", 0.9125, 0.132, 0.664], ["O", 0.1189, 0.7203, 0.8064], ["O", 0.4548, 0.0126, 0.8947], ["O", 0.3355, 0.8412, 0.557], ["O", 0.2938, 0.2522, 0.6287], ["Hf", 0.7745, 0.004, 0.8652], ["Hf", 0.8775, 0.2439, 0.7136], ["Hf", 0.3306, 0.3446, 0.6794], ["Sr", 0.6427, 0.4585, 0.7047], ["O", 0.6515, 0.5013, 0.7908], ["O", 0.7785, 0.218, 0.5909], ["O", 0.3414, 0.7614, 0.8769], ["Sr", 0.1258, 0.0652, 0.6577], ["O", 0.7105, 0.5779, 0.9563], ["Sr", 0.7231, 0.0485, 0.6349], ["O", 0.1032, 0.3475, 0.8853], ["Hf", 0.2867, 0.1639, 0.7594], ["O", 0.1895, 0.0137, 0.7725], ["O", 0.4236, 0.2019, 0.7096], ["O", 0.7871, 0.8333, 0.647], ["Hf", 0.6361, 0.6685, 0.8138], ["O", 0.5838, 0.7802, 0.5874], ["O", 0.8994, 0.1307, 0.8494], ["O", 0.6547, 0.5295, 0.5794], ["O", 0.9159, 0.8745, 0.4565], ["O", 0.3825, 0.3966, 0.4547], ["Hf", 0.2355, 0.3471, 0.8396], ["Hf", 0.6645, 0.8018, 0.6956], ["Sr", 0.3364, 0.6438, 0.6968], ["O", 0.1966, 0.2541, 0.7167], ["O", 0.6185, 0.1102, 0.4562], ["O", 0.6252, 0.6668, 0.8773], ["O", 0.8088, 0.7084, 0.8091], ["Hf", 0.1268, 0.8382, 0.7579], ["O", 0.6038, 0.2687, 0.7758], ["O", 0.0552, 0.152, 0.593], ["O", 0.5062, 0.7441, 0.9491], ["O", 0.0083, 0.4643, 0.9564], ["Hf", 0.7208, 0.6841, 0.6072], ["O", 0.0644, 0.8572, 0.6341], ["O", 0.1374, 0.2303, 0.8029], ["O", 0.3633, 0.2765, 0.7999], ["O", 0.0211, 0.2239, 0.9544], ["Hf", 0.4454, 0.8817, 0.6152], ["Sr", 0.1749, 0.856, 0.9143], ["O", 0.3224, 0.7568, 0.6352], ["O", 0.6847, 0.8822, 0.9058], ["O", 0.904, 0.862, 0.8801], ["O", 0.5258, 0.8936, 0.6718], ["O", 0.2066, 0.4873, 0.8013], ["O", 0.9619, 0.364, 0.6703], ["O", 0.1244, 0.6653, 0.981], ["O", 0.8265, 0.7874, 0.7263], ["O", 0.5172, 0.3541, 0.8578], ["Sr", 0.7738, 0.5008, 0.5108], ["O", 0.646, 0.6452, 0.6669], ["O", 0.2045, 0.049, 0.9551], ["O", 0.7658, 0.7364, 0.4906], ["O", 0.5207, 0.0417, 0.5918], ["O", 0.4627, 0.4398, 0.6482], ["O", 0.4414, 0.5913, 0.8146], ["Sr", 0.7722, 0.3137, 0.822], ["Sr", 0.486, 0.7059, 0.5187], ["O", 0.6317, 0.1231, 0.9889], ["O", 0.9229, 0.6177, 0.652], ["O", 0.837, 0.9832, 0.5406], ["Hf", 0.4879, 0.4182, 0.7934], ["O", 0.9089, 0.7708, 0.9625], ["Sr", 0.1766, 0.4902, 0.527], ["O", 0.2888, 0.4969, 0.8761], ["O", 0.0952, 0.7035, 0.7151], ["O", 0.1188, 0.045, 0.8717], ["O", 0.4345, 0.9677, 0.4806], ["O", 0.6633, 0.1443, 0.8753], ["O", 0.1142, 0.6606, 0.8814], ["O", 0.8806, 0.3741, 0.7554], ["O", 0.9726, 0.4793, 0.4818], ["O", 0.5008, 0.2769, 0.9476], ["O", 0.7026, 0.2392, 0.6971], ["Hf", 0.4947, 0.4423, 0.5864], ["O", 0.306, 0.2269, 0.8869], ["Hf", 0.04, 0.0825, 0.8149], ["Sr", 0.4889, 0.5166, 0.9157], ["O", 0.4833, 0.2759, 0.5648], ["Hf", 0.4618, 0.8698, 0.7732], ["Hf", 0.2582, 0.929, 0.508], ["O", 0.7389, 0.965, 0.8077], ["Hf", 0.1491, 0.1717, 0.9132], ["O", 0.4299, 0.4469, 0.7335], ["Hf", 0.933, 0.2553, 0.6147], ["Hf", 0.3651, 0.1414, 0.5856], ["Hf", 0.5798, 0.1473, 0.7336], ["Hf", 0.9581, 0.7822, 0.6773], ["O", 0.5794, 0.7497, 0.7513], ["O", 0.8543, 0.7116, 0.5669], ["O", 0.3103, 0.7913, 0.7588], ["O", 0.1392, 0.6073, 0.4504], ["Hf", 0.9566, 0.7326, 0.8426], ["O", 0.1356, 0.6202, 0.5927], ["O", 0.2944, 0.7694, 0.4769], ["O", 0.528, 0.8323, 0.8277], ["O", 0.5724, 0.5408, 0.4743], ["O", 0.7681, 0.2818, 0.4878], ["O", 0.3493, 0.8776, 0.9842], ["Sr", 0.044, 0.1594, 0.5203], ["Hf", 0.9058, 0.8356, 0.5262], ["Hf", 0.1322, 0.51, 0.9151], ["O", 0.2712, 0.4926, 0.9562], ["O", 0.1839, 0.2948, 0.4877], ["Hf", 0.496, 0.195, 0.8902], ["O", 0.915, 0.1194, 0.7603], ["O", 0.303, 0.998, 0.6208], ["Hf", 0.8447, 0.9472, 0.7572], ["O", 0.8312, 0.3529, 0.9876], ["O", 0.4484, 0.0445, 0.7664], ["O", 0.114, 0.0047, 0.4694], ["O", 0.8792, 0.6179, 0.8836], ["O", 0.0107, 0.925, 0.7172], ["Hf", 0.1849, 0.7891, 0.5948], ["Sr", 0.0723, 0.4688, 0.7415], ["Hf", 0.2695, 0.6374, 0.8351], ["O", 0.0078, 0.4065, 0.5862], ["O", 0.1996, 0.4789, 0.6738], ["Hf", 0.504, 0.8438, 0.8916]]}, "structure_after_r2scan": {"lattice_angstrom": [[11.106, 0.0, 0.0], [0.0, 11.106, 0.0], [0.0, 0.0, 31.934]], "sites_fractional": [["Si", 0.0202, 0.962, 0.433], ["Ge", 0.2637, 0.2909, 0.4398], ["Si", 0.0277, 0.5178, 0.437], ["Ge", 0.245, 0.7164, 0.4269], ["Si", 0.5136, 0.0167, 0.4402], ["Ge", 0.7337, 0.2248, 0.4378], ["Si", 0.4984, 0.4738, 0.4364], ["Ge", 0.7839, 0.7737, 0.4363], ["Si", 0.1235, 0.3794, 0.3912], ["Ge", 0.3767, 0.1308, 0.3976], ["Si", 0.1315, 0.8585, 0.3848], ["Ge", 0.3976, 0.6116, 0.3893], ["Si", 0.6233, 0.3613, 0.3917], ["Ge", 0.8934, 0.1168, 0.3977], ["Si", 0.6248, 0.8799, 0.3959], ["Ge", 0.8841, 0.6223, 0.3932], ["Si", 0.0036, 0.2486, 0.3496], ["Ge", 0.2526, 0.0047, 0.349], ["Si", 0.9987, 0.7438, 0.3454], ["Ge", 0.2495, 0.5011, 0.347], ["Si", 0.4984, 0.2456, 0.3481], ["Ge", 0.752, 0.0028, 0.3505], ["Si", 0.5091, 0.7528, 0.3488], ["Ge", 0.7467, 0.4978, 0.3499], ["Si", 0.1223, 0.125, 0.3043], ["Ge", 0.3778, 0.375, 0.3043], ["Si", 0.1223, 0.625, 0.3043], ["Ge", 0.3778, 0.875, 0.3043], ["Si", 0.6223, 0.125, 0.3043], ["Ge", 0.8778, 0.375, 0.3043], ["Si", 0.6223, 0.625, 0.3043], ["Ge", 0.8778, 0.875, 0.3043], ["Si", 0.0027, 0.0, 0.2608], ["Ge", 0.2472, 0.25, 0.2608], ["Si", 0.0027, 0.5, 0.2608], ["Ge", 0.2472, 0.75, 0.2608], ["Si", 0.5027, 0.0, 0.2608], ["Ge", 0.7472, 0.25, 0.2608], ["Si", 0.5027, 0.5, 0.2608], ["Ge", 0.7472, 0.75, 0.2608], ["Si", 0.1223, 0.375, 0.2174], ["Ge", 0.3778, 0.125, 0.2174], ["Si", 0.1223, 0.875, 0.2174], ["Ge", 0.3778, 0.625, 0.2174], ["Si", 0.6223, 0.375, 0.2174], ["Ge", 0.8778, 0.125, 0.2174], ["Si", 0.6223, 0.875, 0.2174], ["Ge", 0.8778, 0.625, 0.2174], ["Si", 0.0027, 0.25, 0.1739], ["Ge", 0.2472, 0.0, 0.1739], ["Si", 0.0027, 0.75, 0.1739], ["Ge", 0.2472, 0.5, 0.1739], ["Si", 0.5027, 0.25, 0.1739], ["Ge", 0.7472, 0.0, 0.1739], ["Si", 0.5027, 0.75, 0.1739], ["Ge", 0.7472, 0.5, 0.1739], ["Si", 0.1223, 0.125, 0.1304], ["Ge", 0.3778, 0.375, 0.1304], ["Si", 0.1223, 0.625, 0.1304], ["Ge", 0.3778, 0.875, 0.1304], ["Si", 0.6223, 0.125, 0.1304], ["Ge", 0.8778, 0.375, 0.1304], ["Si", 0.6223, 0.625, 0.1304], ["Ge", 0.8778, 0.875, 0.1304], ["Si", 0.9951, 0.0061, 0.088], ["Ge", 0.2414, 0.2565, 0.0838], ["Si", 0.0014, 0.4996, 0.0884], ["Ge", 0.2423, 0.7563, 0.0862], ["Si", 0.4983, 0.0039, 0.0859], ["Ge", 0.7442, 0.2518, 0.0855], ["Si", 0.4977, 0.5052, 0.0856], ["Ge", 0.742, 0.751, 0.0854], ["Si", 0.1049, 0.3797, 0.0393], ["Ge", 0.3832, 0.139, 0.0406], ["Si", 0.1079, 0.8816, 0.0438], ["Ge", 0.3793, 0.6385, 0.0413], ["Si", 0.618, 0.3828, 0.0415], ["Ge", 0.9066, 0.1522, 0.041], ["Si", 0.6099, 0.8719, 0.0395], ["Ge", 0.8822, 0.625, 0.0459], ["Si", 0.9811, 0.3424, 0.9776], ["Ge", 0.2505, 0.0005, 0.0047], ["Si", 0.0064, 0.7379, 0.0004], ["Ge", 0.2188, 0.5389, 0.0037], ["Si", 0.5365, 0.2333, 0.9964], ["Ge", 0.7363, 0.0361, 0.0201], ["Si", 0.4567, 0.7854, 0.9922], ["Ge", 0.7621, 0.4968, 0.0009], ["Hf", 0.0628, 0.5069, 0.638], ["Sr", 0.6735, 0.1344, 0.5362], ["Hf", 0.7996, 0.713, 0.9174], ["O", 0.006, 0.8824, 0.7997], ["O", 0.1025, 0.8444, 0.5384], ["O", 0.3917, 0.5292, 0.5551], ["O", 0.2735, 0.0818, 0.536], ["O", 0.7092, 0.9875, 0.7243], ["O", 0.926, 0.1284, 0.6669], ["O", 0.1076, 0.6694, 0.7971], ["O", 0.4625, 0.9999, 0.8964], ["O", 0.3425, 0.8325, 0.5559], ["O", 0.309, 0.2355, 0.6308], ["Hf", 0.7927, 0.0063, 0.8675], ["Hf", 0.8976, 0.238, 0.7176], ["Hf", 0.3419, 0.326, 0.6817], ["Sr", 0.6533, 0.4436, 0.6973], ["O", 0.6666, 0.4868, 0.7933], ["O", 0.7864, 0.2155, 0.5951], ["O", 0.3645, 0.7935, 0.8485], ["Sr", 0.138, 0.0567, 0.6587], ["O", 0.7196, 0.5824, 0.9559], ["Sr", 0.7226, 0.0499, 0.6418], ["O", 0.1234, 0.3481, 0.882], ["Hf", 0.3026, 0.1401, 0.7612], ["O", 0.2069, 0.9838, 0.7727], ["O", 0.4474, 0.1879, 0.7132], ["O", 0.7881, 0.8294, 0.6487], ["Hf", 0.6515, 0.6584, 0.814], ["O", 0.5898, 0.7704, 0.5866], ["O", 0.9264, 0.1251, 0.8538], ["O", 0.6639, 0.5217, 0.5818], ["O", 0.9198, 0.8691, 0.4548], ["O", 0.3835, 0.3966, 0.4537], ["Hf", 0.2788, 0.3352, 0.8438], ["Hf", 0.6629, 0.799, 0.7004], ["Sr", 0.3691, 0.6271, 0.6943], ["O", 0.2143, 0.2238, 0.7162], ["O", 0.6234, 0.1066, 0.4563], ["O", 0.6431, 0.6597, 0.8782], ["O", 0.8259, 0.6907, 0.8105], ["Hf", 0.132, 0.8107, 0.7556], ["O", 0.6191, 0.2546, 0.784], ["O", 0.0634, 0.1498, 0.5946], ["O", 0.4827, 0.7401, 0.9438], ["O", 0.0198, 0.4632, 0.9529], ["Hf", 0.7287, 0.6809, 0.6093], ["O", 0.0682, 0.8528, 0.6337], ["O", 0.1709, 0.2045, 0.8076], ["O", 0.3853, 0.2589, 0.7966], ["O", 0.0167, 0.2243, 0.9513], ["Hf", 0.4569, 0.8742, 0.6145], ["Sr", 0.2314, 0.8656, 0.9095], ["O", 0.3334, 0.7523, 0.636], ["O", 0.698, 0.8815, 0.9097], ["O", 0.9036, 0.851, 0.8786], ["O", 0.5423, 0.8972, 0.669], ["O", 0.2581, 0.4653, 0.7971], ["O", 0.9674, 0.3636, 0.674], ["O", 0.1261, 0.6662, 0.9816], ["O", 0.8307, 0.7765, 0.7272], ["O", 0.4804, 0.3453, 0.86], ["Sr", 0.775, 0.5001, 0.5095], ["O", 0.6409, 0.6449, 0.6695], ["O", 0.2012, 0.0514, 0.9543], ["O", 0.769, 0.7345, 0.4898], ["O", 0.5285, 0.0347, 0.5901], ["O", 0.4715, 0.4267, 0.6479], ["O", 0.4641, 0.5891, 0.8145], ["Sr", 0.798, 0.3108, 0.8236], ["Sr", 0.4923, 0.7008, 0.5178], ["O", 0.6346, 0.1258, 0.9896], ["O", 0.9175, 0.6126, 0.6483], ["O", 0.8557, 0.988, 0.5356], ["Hf", 0.4997, 0.4107, 0.7915], ["O", 0.9147, 0.7728, 0.9632], ["Sr", 0.1798, 0.4861, 0.5284], ["O", 0.2979, 0.5051, 0.8742], ["O", 0.0952, 0.687, 0.7092], ["O", 0.1326, 0.0241, 0.8713], ["O", 0.4389, 0.963, 0.4793], ["O", 0.6695, 0.1422, 0.8764], ["O", 0.1461, 0.6777, 0.876], ["O", 0.9116, 0.3608, 0.7617], ["O", 0.9759, 0.4814, 0.4819], ["O", 0.5048, 0.2744, 0.9482], ["O", 0.7199, 0.2285, 0.7056], ["Hf", 0.5033, 0.4346, 0.5862], ["O", 0.3098, 0.2041, 0.8902], ["Hf", 0.0606, 0.0656, 0.8145], ["Sr", 0.4916, 0.5105, 0.9172], ["O", 0.4911, 0.2692, 0.5645], ["Hf", 0.4457, 0.8471, 0.7895], ["Hf", 0.2643, 0.9216, 0.5074], ["O", 0.7697, 0.977, 0.8091], ["Hf", 0.1408, 0.1647, 0.91], ["O", 0.4538, 0.436, 0.7318], ["Hf", 0.9432, 0.2515, 0.6181], ["Hf", 0.3737, 0.132, 0.5845], ["Hf", 0.5944, 0.1318, 0.7424], ["Hf", 0.9572, 0.7758, 0.675], ["O", 0.5699, 0.7508, 0.7547], ["O", 0.8538, 0.7172, 0.5668], ["O", 0.3089, 0.748, 0.7633], ["O", 0.1419, 0.6064, 0.449], ["Hf", 0.9748, 0.7242, 0.8419], ["O", 0.1452, 0.6172, 0.5964], ["O", 0.3008, 0.7645, 0.4756], ["O", 0.5853, 0.8371, 0.829], ["O", 0.5754, 0.5381, 0.4726], ["O", 0.7684, 0.2827, 0.4872], ["O", 0.3464, 0.8799, 0.9836], ["Sr", 0.0513, 0.1498, 0.5215], ["Hf", 0.9134, 0.8332, 0.5246], ["Hf", 0.1345, 0.5165, 0.9095], ["O", 0.27, 0.4997, 0.9524], ["O", 0.1857, 0.2923, 0.4872], ["Hf", 0.4999, 0.1825, 0.8929], ["O", 0.9421, 0.106, 0.7618], ["O", 0.3077, 0.9861, 0.6179], ["Hf", 0.8614, 0.937, 0.7571], ["O", 0.8361, 0.3589, 0.9842], ["O", 0.4594, 0.017, 0.7706], ["O", 0.1175, 0.9969, 0.4693], ["O", 0.9179, 0.6095, 0.8871], ["O", 0.0191, 0.9105, 0.7169], ["Hf", 0.1941, 0.7871, 0.5959], ["Sr", 0.0884, 0.4772, 0.7468], ["Hf", 0.2801, 0.6287, 0.8263], ["O", 0.0234, 0.4034, 0.5909], ["O", 0.2139, 0.4627, 0.6767], ["Hf", 0.5342, 0.8388, 0.8895]]}, "definitions": "The barrier for holes is the channel's valence edge less the insulator's, and that for electrons is the insulator's conduction edge less the channel's. By our own rule, the glass's valence edge passes over one filled level for every 20 anions, which in oxides usually puts it 0.2 to 0.7 eV under the highest, and with nitrogen can put it further. Its conduction edge passes over up to as many empty levels that are spread over fewer than ten atoms.", "run_times": ["r²SCAN and HSE06 on the channel's crystal in our DFT code (8 atoms): 40 s on 16 vCPUs (AMD EPYC).", "melt, quench and vibrations of the glass with PET-MAD, 6 runs (100 atoms): 2,120 to 2,501 s each on 4 vCPUs (AMD EPYC).", "r²SCAN relaxation of the glass in our DFT code, 6 runs (100 atoms): 233 to 700 s each on 16 vCPUs (AMD EPYC, Intel Xeon).", "levels of the glass in our DFT code, once with HSE06 and twice with dielectric-dependent PBE0, 6 runs (100 atoms): 541 to 2,048 s each on 16 vCPUs (AMD EPYC, Intel Xeon).", "melt and quench of the insulator on the channel with PET-MAD, 10 runs (220 atoms): 508 to 1,295 s each on 16 vCPUs (AMD EPYC, Intel Xeon).", "r²SCAN relaxation of the stack in our DFT code, 10 runs (220 atoms): 274 to 540 s each on 16 vCPUs (AMD EPYC, Intel Xeon)."]}